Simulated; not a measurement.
{"formula": "Zn2VN3", "space_group": "Cmc2_1", "property": "point defect", "of": {"defect": "Al on Zn's site"}, "method": {"name": "r²SCAN supercell at one k-point, searched from several starting structures in PBEsol, relaxed in VASP, given its energies by single points in our DFT code, corrected for its size, and set against HSE06's band edges", "program": "VASP 6.6.1 for the supercells' structures, with our DFT code for their energies, our DFT code for the band edges and the permittivity, and pydefect 0.10.1 for the correction", "known_error": "Twenty donors' levels were 0.15 eV from measured ones on average, but the seven deeper than 0.1 eV were 0.4 off and the worst 1.4; formation energies were 0.5 eV off for Schottky and Frenkel pairs, nearly all in halides, and a like calculation of neutral oxygen vacancies was 0.8 eV off. All those tests but the oxygen vacancies' had VASP's energies for the supercells, and not our DFT code's. The cells weren't relaxed again in our DFT code, which would usually change the energies only slightly."}, "notes": ["Charges from +1 to −1 were calculated, in a supercell of 72 atoms whose images lie 9.5 Å apart. There, at one mean-value k-point, away from Γ, VASP relaxed eight defect structures with PBEsol, and then, with r²SCAN, the best at each charge that the defect held. A relaxation stops, often at its first step in the second functional, once it is predicted to gain under 4 meV more in the first or 8 meV in the second, and that gain is counted. One that runs out of steps may have up to 50 meV left. The size correction (after Kumagai and Oba) uses a static permittivity of 14.6 to 17.3 by axis.", "Only the nearest neighbours are listed, so longer bonds may be left out.", "The remaining notes are on the crystal's structure and ground state.", "The gap in r²SCAN is typically 20 to 30% too narrow, by our tests."], "caution": "Some of these results are doubtful; see the notes after them.", "structure": {"cell": {"a": 9.475, "b": 5.555, "c": 5.225}, "sites": [["Zn", "8b", 0.1665, 0.1642, 0], ["V", "4a", 0, 0.337, 0.4885], ["N", "4a", 0, 0.3548, 0.8453], ["N", "8b", 0.1524, 0.1803, 0.3869]], "relaxed_in": "r²SCAN", "starting_structure": "a calculated one from the Materials Project"}, "values": {"host_band_gap_eV": 2.35, "stable_charges": [1, 0], "further_charges_may_be_stable": true, "transition_levels": [{"charges": "+1/0", "above_valence_band_eV": 2.3, "below_conduction_band_eV": 0.04, "kind": "shallow donor"}], "formation_energy_with_fermi_level_at_valence_band_top_eV": {"+1": -1.43, "0": 0.88}, "formation_energy_with_fermi_level_in_mid_gap_eV": -0.25, "growth_for_these_energies": {"chemical_potentials_from_elements_at_0_K_eV": {"Al": -2.83, "Zn": 0.0}, "in_equilibrium_with": ["elemental Zn", "solid VN from the Materials Project", "solid AlN from the Materials Project"]}}, "ground_state": {"method": "r²SCAN", "program": "our DFT code", "energy_above_hull_meV_per_atom": 0, "magnetic_order": "none"}, "notes_on_the_results": {"notes": ["Aligned by the mean electrostatic potential, HSE06's valence-band top lies 0.55 eV below r²SCAN's, and its conduction-band bottom 0.35 eV above r²SCAN's, whose gap is 1.44 eV with the supercell's settings. Unless it is said below, a deep level stays put while those edges move, so its depth changes by that edge's shift.", "The formation energies and levels are from single points in our DFT code with r²SCAN, at the same k-point, on the structures that VASP relaxed: the perfect cell's and the defect's at a charge of +1. The elements' energies are our DFT code's too, as the chemical potentials are. The structures, the spins, the orbitals that decide which states count and the band masses are VASP's. So are r²SCAN's own gap and band edges above.", "The level (+1/0) is shallow: no deeper state of its electron was found by a search that began in PBEsol, and a hydrogen-like model with a calculated band mass of 0.81 free-electron masses binds it by roughly 0.042 eV.", "At a charge of +1, it has 4 N at 1.89 to 1.93 Å, where Zn had 4 N at 2.01 to 2.06 Å.", "By these energies the crystal can't form from N₂ at 1000 K and 1 bar (−1.03 eV for N), so the growth that needs the least of that gas is taken, whether or not it is the best.", "At a charge of −1 the extra electrons spread widely from each of the search's usual starting structures that settled in PBEsol, whose conduction band lies too low. So three distorted starting structures were relaxed again at a k-point where that band lies 0.26 eV higher. None gave a settled structure with those electrons localised in the gap. A DX centre isn't ruled out.", "With the Fermi level less than 1.43 eV above the valence-band top its energy is below zero, so it would form until it had pushed the Fermi level back."]}, "run_times": {"this_property": ["Our DFT code, r²SCAN single point (12 atoms, 72 k-points): 14 s on 4 vCPUs (Intel Xeon).", "Our DFT code, HSE06 single point with band energies (12 atoms, 5×5×5 k-mesh, bands at 5 k-points): 86 s on 16 vCPUs (AMD EPYC).", "Our DFT code, r²SCAN single point with band energies (12 atoms, 126 k-points, bands at 4 k-points): 11 s on 4 vCPUs (Intel Xeon 6975P-C).", "Our DFT code, r²SCAN DFPT Γ-point phonons, permittivity and Born charges with their ground state (12 atoms, 5×5×5 k-mesh, further k-points of its own for the field's response): 2.1 min on 4 vCPUs (Intel Xeon 6975P-C).", "pydefect, finite-size charge corrections, 10 runs: 2 to 3 s each on 4 vCPUs (AMD EPYC), summing to 23 s.", "Our DFT code, r²SCAN single point, 2 runs (72 atoms, 1 k-point): 16 s and 19 s (charged cell) on 4 vCPUs (Intel Xeon).", "Its runs, timed or not, include those on the perfect crystal, and any on an element, but not those behind its hull of competing phases."]}}